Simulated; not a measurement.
{"material": "amorphous Si₉₂Ti₈ oxynitride with 33% N", "family": "silicate, aluminate and oxynitride glasses", "design": {"Al": 0, "Mg": 0, "Sr": 0, "La": 0, "Y": 0, "Sc": 0, "Ta": 0, "Ti": 8, "nitrogen": 33}, "nominal_atomic_percent": {"Si": 33.86, "Ti": 2.94, "O": 42.34, "N": 20.85}, "method": "A learned potential (a NEP fitted to r²SCAN) cooled 16 melts of about 401 atoms from 4187 K at 7 K/ps in LAMMPS. Anions were kept from pairing in the melts, and any percentage of N in the name is of the anions. The densities and neighbours are the potential's, at 300 K, over the 16 that stayed amorphous. The mean coordination counts the anions around a cation, which lie within 2.1 Å of Si and 2.55 Å of Ti, or 0.1 Å more for nitrogen. The neighbours are counted in the same way. The rest are means over small cells, which the potential quenched faster. r²SCAN in the DFT code relaxed the atoms without spin, in a cell whose volume the potential had set, and HSE06 was run on the result. A gap lies between a cell's highest filled and lowest empty levels at Γ, so tail and defect states count. The formation energy is from the elements' crystals and O₂ and N₂ molecules, with no correction. The quench is many orders of magnitude faster than any real melt's, and the glass has no hydrogen or pores, so a deposited film may be denser or lighter. This composition may crystallise, unmix or lose nitrogen when it is really melted.", "check_against_measurements": {"summary": "This method's density was compared with 56 measurements on bulk silicate, aluminate and oxynitride glasses, of which 23 were new after the potential's last refit. It was 4% low on average and 11% low at worst, in the only glass with Ta, and a change between two glasses was off by 3.7% (root mean square). Only one glass had Ti, and every one with nitrogen also had Mg, Sr, Sc, Y or La. The number density is the same quantity over the known mean mass, so it has the same errors. No deposited film was compared, and nor was any gap, formation energy or coordination number.", "properties": {"density": {"bar": "met", "least_change_taken_as_resolved": "8%"}, "number density": {"bar": "met", "least_change_taken_as_resolved": "8%"}}}, "density_g_per_cm3": {"mean": 2.632, "standard_error": 0.01}, "atoms_per_nm3": {"mean": 76.883, "standard_error": 0.278}, "mean_coordination": {"mean": 4.051, "standard_error": 0.004}, "formation_energy_ev_per_atom": {"mean": -2.216, "standard_error": 0.01}, "r2scan_gap_ev": {"mean": 2.344, "standard_error": 0.147}, "hse06_gap_ev": {"mean": 3.488, "standard_error": 0.169}, "each_glass_density_g_per_cm3": [2.623, 2.653, 2.618, 2.568, 2.617, 2.704, 2.635, 2.641, 2.592, 2.632, 2.567, 2.639, 2.639, 2.706, 2.653, 2.622], "neighbours": {"Si": {"O": {"number": 2.344, "distance_angstrom": 1.635}, "N": {"number": 1.659, "distance_angstrom": 1.739}}, "Ti": {"O": {"number": 2.487, "distance_angstrom": 1.93}, "N": {"number": 2.111, "distance_angstrom": 2.001}}}, "small_cells": {"asked": 6, "relaxed": 6, "with_hse06": 6, "whose_relaxation_ended_early": 0, "with_crystalline_order": 0}, "run_times": ["a learned potential's quench at 7 K/ps in LAMMPS, 4 melts to a run, 4 runs (402 atoms): 4,120 to 4,490 s each on 4 vCPUs (AMD EPYC).", "a learned potential's quench of 6 small cells in LAMMPS (79 atoms): 204 s on 4 vCPUs (AMD EPYC).", "r²SCAN relaxation, 6 runs (76 to 84 atoms): 25 to 81 s each on 16 vCPUs (Intel Xeon).", "r²SCAN single point, 6 runs (76 to 84 atoms): 7 to 16 s each on 16 vCPUs (Intel Xeon).", "HSE06 single point, 6 runs (76 to 84 atoms): 16 to 55 s each on 16 vCPUs (Intel Xeon)."]}